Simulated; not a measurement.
{"formula": "CaPS4", "space_group": "P-1", "property": "dielectric response", "method": {"name": "r²SCAN perturbation theory for the field, and r²SCAN+rVV10 finite displacements for the vibrations, at 0 K", "program": "dft", "known_error": "In our tests against measurements, in r²SCAN, electronic permittivities of main-group and closed-shell compounds were typically 4% too high (65 crystals), and static ones under 20 were 4% off (85, mostly measured at room temperature)."}, "notes": ["The indices and the reflectance, at normal incidence, hold well below the gap and above the vibrations, and the polarisability is by Clausius and Mossotti's relation. A single permittivity is a mean over directions, and the single index and the reflectance follow from the mean electronic permittivity. The principal indices are listed lowest first, and the birefringence is their spread.", "Tensors have x along a and y in the plane of a and b, and a Born tensor is that of the atom at its site's listed position, with a row for each direction of the field. An element's sites are numbered in the structure's order.", "The listed frequencies are harmonic, at Γ and transverse, with each degenerate set given once. Stability away from Γ wasn't calculated.", "The remaining notes are on the crystal's structure and ground state.", "The gap in r²SCAN+rVV10 is typically 20 to 30% too narrow, by our tests."], "caution": "The crystal's structure or ground state is in some doubt; see the notes after the results.", "values": {"static_permittivity": 6.73, "electronic_permittivity": 4.39, "ionic_permittivity": 2.35, "refractive_index": 2.09, "principal_refractive_indices": [1.986, 2.099, 2.193], "birefringence": 0.207, "reflectance_below_the_gap": 0.125, "electronic_polarisability_Å3_per_formula_unit": 18.9, "static_permittivity_tensor": [[5.54, -0.4, -0.12], [-0.4, 6.98, 0.5], [-0.12, 0.5, 7.68]], "electronic_permittivity_tensor": [[4.13, 0.17, -0.17], [0.17, 4.68, 0.23], [-0.17, 0.23, 4.34]], "born_charges_e": [{"site": "Ca", "mean": 2.27, "tensor": [[1.76, -0.55, -0.4], [-0.42, 2.47, 0.13], [-0.23, -0.13, 2.57]]}, {"site": "P", "mean": 2.66, "tensor": [[2.05, 0.07, 0.25], [-0.47, 2.97, 0.23], [-0.19, -0.08, 2.96]]}, {"site": "S1", "mean": -0.73, "tensor": [[-0.14, 0.05, -0.17], [0.3, -0.4, -0.54], [-0.07, -0.14, -1.65]]}, {"site": "S2", "mean": -1.33, "tensor": [[-1.28, 0.23, 0.3], [0.27, -1.34, -0.06], [0.36, 0.01, -1.36]]}, {"site": "S3", "mean": -1.41, "tensor": [[-1.26, 0.48, -0.19], [0.37, -1.42, 0.21], [-0.08, 0.5, -1.56]]}, {"site": "S4", "mean": -1.46, "tensor": [[-1.13, -0.29, 0.22], [-0.04, -2.3, 0.02], [0.2, -0.16, -0.96]]}], "infrared_active_frequencies_cm-1": [69, 112, 146, 170, 179, 203, 211, 218, 259, 277, 285, 380, 457, 573, 626], "permittivity_that_each_adds": [0.26, 0.06, 0.07, 0.18, 0.06, 0.34, 0.37, 0.17, 0.04, 0.14, 0.17, 0.12, 0.14, 0.1, 0.12], "other_optical_frequencies_cm-1": [66, 95, 105, 106, 138, 152, 169, 203, 225, 244, 267, 273, 306, 395, 463, 504, 575, 621], "highest_polar_longitudinal_frequency_cm-1": 651}, "structure": {"cell": {"a": 6.355, "b": 6.76, "c": 7.559, "alpha": 95.67, "beta": 90.94, "gamma": 112.09}, "sites": [["Ca", "2i", 0.017, 0.2413, 0.3441], ["P", "2i", 0.1547, 0.824, 0.2344], ["S", "2i", 0.1424, 0.6367, 0.9807], ["S", "2i", 0.166, 0.2133, 0.7016], ["S", "2i", 0.2917, 0.6925, 0.4119], ["S", "2i", 0.3504, 0.1186, 0.1847]], "relaxed_in": "r²SCAN+rVV10", "starting_structure": "a calculated one from the Alexandria database"}, "ground_state": {"method": "r²SCAN+rVV10", "program": "dft", "energy_above_hull_meV_per_atom": 85, "magnetic_order": "none"}, "notes_on_the_results": {"notes": ["Light that passes straight through the layers has indices of 2.034 and 2.163, which differ by 0.129.", "For a field straight across the layers the static permittivity is 5.48. Of the 2.35 that the ions add to the mean permittivity, 0.37 comes from the vibration at 211 cm⁻¹ (kinetic energy 49% Ca and 44% S), 0.34 from that at 203 cm⁻¹ (49% Ca and 46% S) and 0.26 from that at 69 cm⁻¹ (70% S and 28% Ca). The polar vibrations' mean frequency, weighted by what each adds and taken over inverse squares, is 155 cm⁻¹.", "The lowest optical vibration's kinetic energy is 47% Ca and 45% S, and the highest one's 62% P and 37% S.", "The structure's symmetry forbids piezoelectricity.", "The remaining notes are on the crystal's structure and ground state.", "The crystal's relaxation moved far from the starting structure."]}, "run_times": {"this_property": ["r²SCAN+rVV10 finite-difference Γ-point phonons with their ground state (12 atoms, 60 k-points): 2.8 min on 16 vCPUs (Intel Xeon).", "r²SCAN DFPT permittivity and Born charges with their ground state (12 atoms, 60 k-points, further k-points of its own for the field's response): 17 s on 16 vCPUs (AMD EPYC).", "Together these used 50 vCPU-minutes."]}}